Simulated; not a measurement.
{"formula": "KC2N2I", "space_group": "C2/m", "property": "refractive index and optical absorption", "method": {"name": "r²SCAN+rVV10 by independent particles, moved to HSE06's gap, without excitons, local fields, phonons or spin–orbit coupling", "program": "dft", "known_error": "In our tests on 54 crystals with direct gaps over 1.2 eV, it missed the refractive index measured below the gap by 3% on average, while Abbe numbers were about a quarter too high, and absorption near the edge was often only half the measured."}, "notes": ["Local fields, which are strong in a molecule or a molecular ion, would lower the index most along its bonds, and can halve the birefringence. If p, d or f levels of I form a band edge, spin–orbit coupling mixes them, which can brighten a weak or forbidden transition, though not one that parity forbids, and can shrink the spread between polarisations.", "The onsets rest on HSE06's gap, which is too narrow in such halides, and leave out excitons, which lower a real edge and so take back part of that error. In our tests on five, that gap lay from 1.5 eV under the measured edge of absorption to 0.3 above it.", "The remaining notes are on the crystal's structure and ground state.", "The gap in r²SCAN+rVV10 is typically 20 to 30% too narrow, by our tests.", "With spin–orbit coupling a gap in r²SCAN+rVV10 is usually too narrow, so it needn't be nearer the real one than the gap without."], "caution": "Some of these results are doubtful; see the notes after them.", "structure": {"cell": {"a": 7.169, "b": 4.449, "c": 8.947, "beta": 95.71}, "sites": [["K", "2a", 0, 0, 0], ["C", "4i", 0.3805, 0, 0.7259], ["N", "4i", 0.3213, 0, 0.8424], ["I", "2d", 0, 0.5, 0.5]], "relaxed_in": "r²SCAN+rVV10", "starting_structure": "a calculated one from the Materials Project"}, "values": {"refractive_index_at_long_wavelengths": 1.73, "electronic_permittivity": 2.99, "refractive_index_at_589_nm": 1.76, "refractive_index_at_589_nm_by_polarisation": {"along b": 1.54, "at 28° from a": 1.54, "at 23° from c": 2.14}, "birefringence_at_long_wavelengths": 0.553, "birefringence_at_589_nm": 0.601, "abbe_number": 30, "onset_of_direct_absorption_at_1_per_μm_eV": 5.83, "onset_above_band_gap_eV": 0.34, "onset_of_direct_absorption_at_10_per_μm_eV": 5.94, "direct_absorption_at_589_nm_per_μm": 0, "efficiency_of_an_ideal_solar_cell_0.5_μm_thick_by_direct_absorption_percent": 0.0}, "ground_state": {"method": "r²SCAN+rVV10", "program": "dft", "energy_above_hull_meV_per_atom": 639, "magnetic_order": "none"}, "notes_on_the_results": {"notes": ["Every transition is moved up by 0.89 eV, which makes the least direct gap 5.80 eV, as in HSE06. The band gap in HSE06 is 5.49 eV, and without phonons nothing is absorbed between the two.", "The transition across r²SCAN+rVV10's least direct gap, at Γ, is weak: its Kane energy 2|p|²/m is 0.22 eV, as a mean over polarisations. The first transition at that point whose mean Kane energy is 1 eV or more lies 0.16 eV higher.", "Some polarisation reaches 1 per μm at 5.82 eV, and at 6.12 eV all of them do, a spread of 0.30 eV. The first polarisation lies at 33° from a and the last at 46° from c, 83° apart.", "Up to 13 eV, the mean ε₂, smoothed by 0.1 eV, has peaks of 12 at 7.4 eV, 2.7 at 8.9 eV and 2.3 at 11.6 eV.", "Spin–orbit coupling, which is left out, narrows the least direct gap by 0.28 eV, and may move the onsets by as much."]}, "run_times": {"this_property": ["HSE06 single point with band energies (6 atoms, 42 k-points, bands at 5 k-points): 6 s on 16 vCPUs (Intel Xeon).", "r²SCAN+rVV10 single point with independent-particle optics (6 atoms, 128 k-points, 32-point k-mesh for the optics, 49 bands, k·p interpolation between the k-points): 41 s on 4 vCPUs (Intel Xeon).", "r²SCAN+rVV10 single point with independent-particle optics (6 atoms, 128 k-points, 1 k-point for the optics, 16 empty bands): 20 s on 4 vCPUs (Intel Xeon).", "Together these used 5.7 vCPU-minutes."]}}